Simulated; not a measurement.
{"formula": "Tl2CuHgBr5", "space_group": "Cmc2_1", "property": "electric field gradients and quadrupole couplings", "method": {"name": "r²SCAN+rVV10", "program": "dft", "known_error": "These runs use's own PAW data, which differ from the ground state's."}, "notes": ["The gradients are for atoms at rest. Vzz is the tensor's principal value of largest size. A coupling is the size of eQVzz/h, for the isotope's tabulated quadrupole moment Q (Stone, IAEA, INDC(NDS)-0833, 2021). A site's number counts its element's sites in the structure's order.", "Spin–orbit coupling is left out, which can move the gradients at and beside Tl and Hg. In our tests it moved some heavy elements' by next to nothing, and Bi's in Bi₂Se₃ by over half.", "We haven't compared a gradient at Tl1, Tl2 and Hg with measurement, so the known error doesn't cover it.", "The remaining notes are on the crystal's structure and ground state.", "r²SCAN binds monovalent Cu in halides too weakly against divalent Cu and the metal, by 0.3 to 0.5 eV for each Cu atom in our tests against measurement. So it makes the real CuCl, CuBr and CuI unstable, and halides with less Cu too stable.", "r²SCAN+rVV10 puts Cu's and Ag's filled d levels too high, so such a compound's gap is typically 1 to 2 eV too narrow, and can close."], "values": {"sites": {"Tl1": {"Vzz_1e21_V_per_m2": 6.57, "asymmetry": 0.78}, "Tl2": {"Vzz_1e21_V_per_m2": 6.09, "asymmetry": 0.16}, "Cu": {"Vzz_1e21_V_per_m2": 4.29, "asymmetry": 0.35, "isotope": "63Cu", "quadrupole_coupling_size_MHz": 22.8, "highest_NQR_line_MHz": 11.6}, "Hg": {"Vzz_1e21_V_per_m2": -8.63, "asymmetry": 0.58, "Vzz_axis": "along b (towards a neighbouring Br)", "isotope": "201Hg", "quadrupole_coupling_size_MHz": 80.8, "highest_NQR_line_MHz": 42.6}, "Br1": {"Vzz_1e21_V_per_m2": -15.4, "asymmetry": 0.27, "isotope": "79Br", "quadrupole_coupling_size_MHz": 115, "highest_NQR_line_MHz": 58.2}, "Br2": {"Vzz_1e21_V_per_m2": -19.7, "asymmetry": 0.39, "isotope": "79Br", "quadrupole_coupling_size_MHz": 147, "highest_NQR_line_MHz": 75.2}, "Br3": {"Vzz_1e21_V_per_m2": -6.2, "asymmetry": 0.26, "isotope": "79Br", "quadrupole_coupling_size_MHz": 46.3, "highest_NQR_line_MHz": 23.4}, "Br4": {"Vzz_1e21_V_per_m2": 19.3, "asymmetry": 0.28, "isotope": "79Br", "quadrupole_coupling_size_MHz": 144, "highest_NQR_line_MHz": 73.1}, "Br5": {"Vzz_1e21_V_per_m2": 8.7, "asymmetry": 0.54, "isotope": "79Br", "quadrupole_coupling_size_MHz": 65.0, "highest_NQR_line_MHz": 34.0}}}, "structure": {"cell": {"a": 4.209, "b": 18.521, "c": 13.49}, "sites": [["Tl", "4a", 0, 0.1166, 0], ["Tl", "4a", 0, 0.1275, 0.3708], ["Cu", "4a", 0, 0.4476, 0.2839], ["Hg", "4a", 0, 0.2036, 0.674], ["Br", "4a", 0, 0.0512, 0.6885], ["Br", "4a", 0, 0.297, 0.034], ["Br", "4a", 0, 0.3102, 0.3231], ["Br", "4a", 0, 0.3511, 0.6843], ["Br", "4a", 0, 0.4928, 0.9392]], "relaxed_in": "r²SCAN+rVV10", "starting_structure": "a calculated one from the Alexandria database"}, "ground_state": {"method": "r²SCAN+rVV10", "program": "dft", "energy_above_hull_meV_per_atom": 21, "magnetic_order": "none"}, "run_times": {"this_property": ["r²SCAN+rVV10 single point with electric field gradients (18 atoms, 80 k-points): 28 s on 4 vCPUs (Intel Xeon)."]}}